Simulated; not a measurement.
{"formula": "CePt5", "space_group": "P6/mmm", "property": "electric field gradients and quadrupole couplings", "method": {"name": "r²SCAN", "program": "dft", "known_error": "These runs use the DFT code's usual PAW data, as the ground state did."}, "notes": ["The gradients are for atoms at rest. Vzz is the tensor's principal value of largest size. A site's number counts its element's sites in the structure's order.", "Spin–orbit coupling is left out, which can move the gradients at and beside Ce and Pt. In our tests it moved some heavy elements' by next to nothing, and Bi's in Bi₂Se₃ by over half.", "The remaining notes are on the crystal's structure and ground state.", "r²SCAN leaves the 4f electron of trivalent Ce at the Fermi level, which can make an insulator a metal. A partly filled 4f shell has several states in r²SCAN, and a calculation can end in one that is up to 0.1 eV per atom above the lowest.", "r²SCAN can give a metal moments that are too large, or that the real one lacks, and can choose the wrong order."], "caution": "Some of these results are doubtful; see the notes after them.", "structure": {"cell": {"a": 5.383, "c": 4.409}, "sites": [["Ce", "1a", 0, 0, 0], ["Pt", "2c", "1/3", "2/3", 0], ["Pt", "3g", 0.5, 0, 0.5]], "relaxed_in": "r²SCAN", "starting_structure": "a measured one from the Crystallography Open Database"}, "values": {"sites": {"Ce": {"Vzz_1e21_V_per_m2": null}, "Pt1": {"Vzz_1e21_V_per_m2": -17.0, "asymmetry": 0.07, "Vzz_axis": "along c"}, "Pt2": {"Vzz_1e21_V_per_m2": -18.2, "asymmetry": 0.94, "Vzz_axis": "at right angles to c"}}}, "ground_state": {"method": "r²SCAN", "program": "dft", "energy_above_hull_meV_per_atom": 0, "magnetic_order": "antiferromagnetic"}, "notes_on_the_results": {"notes": ["In 10²¹ V/m², Vzz comes out as +12.8 (asymmetry 0.38) at Ce. That isn't given as a value, since the f shell may be partly filled, and this calculation can't be relied on for which of its orbitals are filled.", "The gradient at Pt1 and Pt2 is what is left of large parts that cancel.", "We haven't compared a gradient at Pt1 and Pt2 with measurement, so the known error doesn't cover it.", "The gradients are those of the magnetic state, whose order, uneven filling of the orbitals or slight distortion can give a site a gradient or an asymmetry that the structure's symmetry forbids. Where it makes a site's atoms differ, the largest is given. Vzz runs from −18.2 to −17.3 at Pt2.", "Where the asymmetry is near 1, Vzz's sign and axis say little.", "The remaining notes are on the crystal's structure and ground state.", "Learned potentials relaxed some other structures of this formula and put them higher, and DFT didn't calculate them, so one may still be lower."]}, "run_times": {"this_property": ["r²SCAN single point with electric field gradients (12 atoms, 880 k-points, spin-polarised): 2.5 min on 16 vCPUs (Intel Xeon).", "r²SCAN single point with electric field gradients on a coarser k-mesh as a check, 3 runs (12 atoms, 392 k-points, spin-polarised): 2.7 to 4.5 min each on 4 vCPUs (Intel Xeon), summing to 11 min.", "r²SCAN search for the lowest filling of the orbitals with electric field gradients on a coarser k-mesh as a check (12 atoms, 392 k-points, spin-polarised): 10 min on 4 vCPUs (Intel Xeon).", "Together these used 2.0 vCPU-hours."]}}